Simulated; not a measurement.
{"formula": "Tm5Re2O12", "space_group": "C2/m", "property": "magnetic ground state among collinear orders", "method": {"name": "r²SCAN", "program": "our DFT code", "known_error": "On insulators without a U in our tests, it told rightly whether a magnet has a net moment or is an antiferromagnet in 124 of 135, missed measured ordered moments by 0.4 μB on average, and gave an order to 9 of 22 that really have none. Its competing phases and elements may have used one too. Put on one zero, their energies agreed within 0.13 meV per atom in nine of ten, but about one magnetic run in fifty ended in another state."}, "notes": ["The moments are spins alone, and a site's is that within a sphere whose radius is about 0.4 of its atom's shortest bond.", "A label such as O4 counts that element's sites, in the structure's order.", "The values with spin–orbit coupling rest on a further run, with no atom moved and the spins started along c. All the others leave it out. That run, and the one without it on the same k-points, are VASP's in r²SCAN, since our DFT code can't add it with our PAW files that hold 4f electrons in the core. VASP's hold them there too.", "Tm is calculated as trivalent, with its 4f electrons held in the core, so their moment and levels are left out. Its PAW file is pslibrary's, regenerated with an added f projector that was set by agreement with VASP.", "Tm's empty 4f level may really lie below the conduction band, and narrow the gap.", "The ground state's band edges weren't searched for again with spin–orbit coupling, so its gap with that may be too wide. The ground state's two gaps alone don't show whether spin–orbit coupling has inverted the bands.", "The ground state's values with spin–orbit coupling are our DFT code's without it, plus the changes that VASP finds in r²SCAN, since our DFT code can't add it with our PAW files that hold 4f electrons in the core."], "caution": "Some of these results are doubtful; see the notes after them.", "values": {"magnetic_order_without_4f_moments": "ferromagnetic", "kind_of_order_is_decided_in_this_method": false, "net_moment_without_4f_moments_μB_per_formula_unit": 1.0, "magnetisation_without_4f_moments_T": 0.049, "site_moments_without_4f_moments_μB": {"Re": 0.23, "O4": 0.05}, "with_spin_orbit": {"sizes_of_spin_moments_without_4f_moments_μB": {"Re": 0.23}, "net_spin_moment_without_4f_moments_μB_per_formula_unit": 0.96}, "without_it_on_the_same_k_points": {"sizes_of_spin_moments_without_4f_moments_μB": {"Re": 0.23}, "net_spin_moment_without_4f_moments_μB_per_formula_unit": 1.0}, "list_of_orders": [{"order": "spins opposed in none of the Re–Re pairs at 2.38 Å, none at 3.18 Å, all at 6.10 Å and none at 7.38 Å", "energy_meV_per_magnetic_atom": -3.8}, {"order": "spins opposed in none of the Re–Re pairs at 2.38 Å, none at 3.18 Å, all at 6.10 Å and all at 7.38 Å", "energy_meV_per_magnetic_atom": -3.2}, {"order": "spins opposed in none of the Re–Re pairs at 2.38 Å, all at 3.18 Å, half at 6.10 Å and all at 7.38 Å", "energy_meV_per_magnetic_atom": -2.2}, {"order": "spins opposed in none of the Re–Re pairs at 2.38 Å, all at 3.18 Å, half at 6.10 Å and none at 7.38 Å", "energy_meV_per_magnetic_atom": -2.1}, {"order": "parallel spins", "energy_meV_per_magnetic_atom": 0}, {"order": "spins opposed in all of the Re–Re pairs at 2.38 Å, none at 3.18 Å, half at 6.10 Å and none at 7.38 Å (0.4 μB on Re)", "energy_meV_per_magnetic_atom": 11.1}]}, "structure": {"cell": {"a": 12.175, "b": 5.561, "c": 7.378, "beta": 107.92}, "sites": [["Tm", "2a", 0, 0, 0], ["Tm", "4i", 0.3026, 0, 0.1405], ["Tm", "4i", 0.3144, 0, 0.6769], ["Re", "4h", 0, 0.2137, 0.5], ["O", "4i", 0.0023, 0, 0.292], ["O", "4i", 0.4992, 0, 0.3196], ["O", "8j", 0.1536, 0.2522, 0.0726], ["O", "8j", 0.1667, 0.2544, 0.5864]], "relaxed_in": "r²SCAN", "starting_structure": "a measured one from the Crystallography Open Database"}, "ground_state": {"method": "r²SCAN", "program": "our DFT code", "energy_above_hull_meV_per_atom": 0}, "notes_on_the_results": {"notes": ["By their coarse meshes of k-points, the list's energies can be several meV off.", "The magnetic order is undecided, since the lowest states are too close to rank with confidence. The values are for one of them.", "This is the lowest state found from 13 collinear starts. The list's distances and energies, per Re, are from rougher runs with fewer k-points, on the structure relaxed from parallel spins. The differences below zero are too small for those runs to tell, and weren't followed up. The list leaves out further states, from +0.2 up.", "In r²SCAN, a gap as narrow as this crystal's is often half the real one, or less."]}}